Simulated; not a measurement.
{"formula": "NbZnGaAl", "space_group": "I-4m2", "property": "relaxed structure and formation energy", "method": {"name": "r²SCAN", "program": "dft", "known_error": "On alloys and other crystals with few anions or none in our tests, it missed measured formation enthalpies by 0.05 eV per atom and volumes by 1.5% on average. Its competing phases and elements may have used any of our builds. Put on one zero, their energies agreed within 0.13 meV per atom in nine of ten, but about one magnetic run in fifty ended in another state."}, "notes": ["A learned potential took the relaxation's first steps, and DFT finished it. No distortion of lower symmetry was looked for, except any that an order of spins or orbitals brings, so the crystal may be unstable against one.", "The hull is built from a list of measured and predicted phases of these elements, in the same method. Most of those were relaxed by a learned potential and then loosely by DFT, which in a few left the potential's cell as it was.", "In our tests the cohesive energies of 22 transition metals missed by 0.4 eV per atom on average, and a compound carries its elements' errors in proportion.", "The states at the Fermi level are averaged over about 0.1 eV.", "The formation energy is relative to bcc Nb, hcp Zn, α-Ga and fcc Al.", "Our list of phases has no other structure of this formula, so none was compared."], "values": {"formation_energy_eV_per_atom": -0.308, "energy_above_hull_meV_per_atom": 80, "cohesive_energy_eV_per_atom": 3.89, "band_gap_eV": 0.0, "states_at_fermi_level_per_eV_per_atom": 0.34, "unenhanced_sommerfeld_coefficient_mJ_per_K2_per_mol_of_atoms": 0.79, "density_g_per_cm3": 6.76, "volume_Å3_per_atom": 15.66, "magnetic_order": "none", "dimensions_of_bonding": 3, "is_polar": false, "nearest_neighbours_Å": {"Nb–Ga": 2.65, "Zn–Al": 2.65}, "neighbours": {"Nb": "4 Ga at 2.65 Å, 4 Zn at 2.92 Å and 4 Al at 2.92 Å [cuboctahedron]", "Zn": "4 Al at 2.65 Å, 4 Nb at 2.92 Å and 4 Ga at 2.92 Å [cuboctahedron]", "Ga": "4 Nb at 2.65 Å, 4 Zn at 2.92 Å and 4 Al at 2.92 Å [cuboctahedron]", "Al": "4 Zn at 2.65 Å, 4 Nb at 2.92 Å and 4 Ga at 2.92 Å [cuboctahedron]"}, "shortest_distances_of_other_pairs_Å": {"Nb–Nb": 3.74, "Zn–Zn": 3.74, "Ga–Ga": 3.74, "Al–Al": 3.74}, "lowest_mixture_of_other_formulas": [{"formula": "NbGaAl2", "space_group": "I4/mmm", "share_of_atoms": 0.5, "formation_energy_eV_per_atom": -0.462, "structure_is_from": "Alexandria"}, {"formula": "NbZn2Ga", "space_group": "P4/mmm", "share_of_atoms": 0.5, "formation_energy_eV_per_atom": -0.314, "structure_is_from": "OQMD"}], "energy_above_that_mixture_meV_per_atom": 80}, "structure": {"cell": {"a": 3.744, "c": 8.939}, "sites": [["Nb", "2a", 0, 0, 0], ["Zn", "2c", 0, 0.5, 0.25], ["Ga", "2b", 0, 0, 0.5], ["Al", "2d", 0, 0.5, 0.75]], "relaxed_in": "r²SCAN", "before_relaxation": {"source": "a calculated one from the Alexandria database", "space_group": "I-4m2", "cell": {"a": 3.774, "c": 9.006}, "sites": [["Nb", "2a", 0, 0, 0], ["Zn", "2c", 0, 0.5, 0.25], ["Ga", "2b", 0, 0, 0.5], ["Al", "2d", 0, 0.5, 0.75]]}}, "notes_on_the_results": {"notes": ["No lower state came from starting with parallel or opposed spins."]}, "run_times": {"relaxation_and_ground_state": ["The learned potential PET-MAD, first guess at the structure, which DFT may not use (4 atoms): 12 s on 4 vCPUs (Intel Xeon).", "r²SCAN single point, 8 runs: from 5 s (4 atoms, 512 k-points, light settings) to 15 s (8 atoms, 256 k-points, spin-polarised, light settings) on 4 vCPUs (AMD EPYC), summing to 79 s.", "r²SCAN relaxation (4 atoms, 600 k-points, 5 steps): 12 s on 4 vCPUs (AMD EPYC).", "r²SCAN relaxation (4 atoms, 3,888 k-points, 5 steps): 37 s on 16 vCPUs (AMD EPYC).", "r²SCAN single point with band energies (4 atoms, 864 k-points, bands at 336 k-points): 16 s on 4 vCPUs (AMD EPYC).", "Together these used 18 vCPU-minutes."]}}